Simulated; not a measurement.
{"material": "amorphous SiO₂/largely crystalline HfO₂ with an oxide layer of 50% Li and 50% U", "family": "dipole layers between amorphous silica and largely crystalline hafnia", "design": {"dopant": "Li", "codopant": "U", "share": 50}, "added_cations_1e14_per_cm2": {"Li": 3.63, "U": 3.63}, "method": "Learned potentials made this structure. NEP89 quenched the two films, and PET-MAD relaxed them, and then, with every mass set to 25 u, melted the middle of the stack at 5000 K, held it at 3200 K for 4.5 ps, cooled it to 1400 K in 9 ps and then to 100 K, and relaxed it. r²SCAN at 500 eV (PAW, Γ point, dipole correction) then relaxed it for up to 12 steps, towards 0.12 eV/Å. Atoms tagged 0 stayed where the potentials put them, and those tagged 2 moved as one body. The undoped stacks' and crystalline oxides' values were calculated beforehand in the DFT code, with the same PAW files. A threshold shift is the vacuum step of a blank, which is the same stack with a layer of HfO₂, less this stack's.", "check_against_measurements": "This method missed its check: for six elements, differences between mean shifts were 0.32 V off, where 0.25 was allowed and predicting no change gives 0.44. That supports a large change's direction, and not its size. The other quantities are unchecked. No measured shift was compared for Li. No measured shift was compared for U.", "limits": "There is no silicon channel, gate metal or fixed charge, and the layer was put at the interface by hand. The potentials have no explicit long-range electrostatics. PET-MAD's energies favour large dipoles more than r²SCAN's do, so it probably exaggerates differences between layers. The slab's free faces can set its gap. The melt's height is fixed by an assumed volume for each oxide, which the added thickness mostly repeats.", "note": "This is one small glass. Its step scatters from glass to glass by 0.6 to 1.2 V, depending on the layer, so only the mean of many is a prediction. A state's shares are as the DFT code divides it among the atoms, and another division would give other shares.", "zero_of_the_shifts": "The blank only adds HfO₂ to HfO₂, which should shift nothing, yet its vacuum step lies 0.26 ± 0.05 V from that of the stack with no layer, for an unknown cause. So the zero of these shifts is unsure by about that much, and those from the blank were mostly more negative than the measured ones.", "threshold_shift_of_all_cells_V": {"mean": -0.603, "standard_error": 0.077, "cells": 122, "mean_from_the_stack_with_no_layer": -0.338}, "r2SCAN": {"vacuum_step_hafnia_less_silica_eV": -0.659, "slab_gap_eV": 1.422, "highest_filled_state_shares": {"O": 0.91, "Si": 0.05, "Hf": 0.0, "U": 0.03, "Li": 0.01}, "lowest_empty_state_shares": {"O": 0.09, "Si": 0.0, "Hf": 0.0, "U": 0.91, "Li": 0.0}, "threshold_shift_V": -0.486, "largest_force_left_eV_per_angstrom": 0.066, "dopants": {"Li": {"effective_coordination_number": 3.23, "oxygen_bond_angstrom": 1.995, "share_of_its_oxygens_on_Si": 0.64, "share_of_its_oxygens_on_Hf": 0.43}, "U": {"effective_coordination_number": 5.07, "oxygen_bond_angstrom": 2.057, "share_of_its_oxygens_on_Si": 0.21, "share_of_its_oxygens_on_Hf": 0.63}}, "Si_O_Si_bridges": 44, "oxygens_on_one_Si": 8, "O_O_bonds": 0}, "structure_from_the_learned_potentials": {"cell_angstrom": [10.5, 10.5, 29.0], "elements": "O O O O O O O O O Si O O Si Si O Si Si Si O O O O O O O Si O O O O O Si O O O O O O O O O O Si Si Si O Si O O O Si O O O Si Si O O Si Si Si O Si O Si Si O O Si O Si Si O Hf O O Hf Hf Hf O O Hf Hf O O O O Hf O O O O Hf Hf Hf Hf Hf O O O O Hf Hf O O O Hf O Hf O O O Hf Hf O O Hf O O Hf O Hf O O O Hf Hf O O O O O O Hf O O O O O O O O O O O O O O U U O U O Li O Li Li O U Li O O O O O O", "tags": "0110111011010100010100100010011100100001110011011111110100010000010011112111221212211112112211111122211222221222112122222212122111112212221211111111111111111111111111", "positions_angstrom": [[2.528, 2.356, 7.809], [1.304, 9.917, 9.468], [9.315, 0.054, 10.695], [9.384, 2.866, 5.536], [2.445, 2.382, 12.349], [0.472, 4.006, 11.802], [4.064, 2.893, 19.259], [5.701, 1.542, 8.194], [4.068, 1.922, 10.347], [1.572, 8.307, 9.735], [9.777, 0.232, 5.806], [9.127, 5.831, 12.464], [1.121, 2.605, 8.583], [9.279, 0.413, 12.294], [4.651, 5.591, 5.266], [5.046, 5.304, 8.421], [5.757, 1.38, 6.581], [10.176, 9.704, 9.672], [10.267, 6.33, 7.622], [7.948, 1.264, 12.661], [6.161, 8.542, 7.924], [0.676, 4.146, 8.426], [2.558, 8.034, 10.941], [8.3, 8.687, 6.254], [2.06, 7.514, 8.407], [2.782, 2.344, 6.19], [3.318, 10.387, 11.851], [6.246, 7.569, 5.481], [6.214, 5.723, 7.389], [4.672, 6.768, 14.896], [10.46, 8.105, 10.142], [9.545, 4.68, 11.442], [2.756, 3.814, 5.502], [6.211, 10.37, 6.107], [6.54, 2.112, 10.674], [10.495, 1.789, 7.742], [9.468, 9.701, 8.26], [2.093, 6.323, 6.097], [4.251, 1.66, 5.968], [4.929, 9.049, 10.263], [1.091, 2.128, 10.107], [7.147, 7.734, 10.407], [6.706, 8.83, 6.427], [8.045, 3.649, 6.123], [3.827, 8.913, 11.435], [6.533, 3.475, 13.19], [3.29, 5.213, 6.085], [4.826, 1.656, 12.987], [0.056, 1.407, 12.473], [4.938, 6.619, 9.349], [3.699, 1.455, 11.861], [5.424, 3.976, 9.264], [0.094, 2.616, 19.993], [8.483, 3.494, 11.451], [1.117, 7.121, 7.136], [7.296, 2.584, 12.01], [1.428, 1.684, 5.542], [7.371, 4.934, 5.294], [9.78, 4.975, 8.388], [0.973, 2.466, 11.684], [6.162, 5.963, 5.783], [6.855, 2.518, 6.146], [9.676, 9.382, 6.69], [8.59, 4.231, 7.562], [10.389, 1.69, 6.11], [5.901, 7.969, 9.452], [3.717, 4.89, 7.615], [0.492, 8.458, 6.444], [5.392, 2.67, 14.153], [9.427, 5.338, 9.935], [5.412, 2.384, 9.558], [3.53, 6.978, 13.649], [3.609, 9.146, 23.734], [3.437, 3.16, 16.776], [9.789, 2.284, 17.247], [2.864, 6.618, 17.301], [1.86, 2.745, 23.303], [1.86, 7.994, 23.301], [10.442, 0.309, 17.156], [7.112, 6.705, 23.67], [6.777, 8.705, 16.721], [3.609, 5.33, 22.203], [5.36, 7.993, 23.302], [1.652, 0.904, 18.302], [3.131, 5.627, 13.018], [0.953, 5.528, 15.519], [5.478, 6.834, 18.585], [0.113, 0.08, 22.203], [8.314, 7.823, 19.093], [2.315, 7.78, 14.431], [0.108, 3.896, 23.727], [5.358, 9.46, 21.914], [2.012, 2.28, 19.7], [5.424, 1.283, 19.614], [5.353, 4.601, 19.294], [0.276, 4.117, 16.971], [5.654, 0.1, 16.346], [7.108, 0.222, 20.128], [0.111, 6.706, 23.67], [3.611, 1.456, 23.676], [1.86, 4.209, 21.912], [7.706, 9.576, 18.5], [3.14, 9.862, 18.221], [8.862, 9.464, 21.91], [1.862, 1.483, 21.722], [8.863, 6.735, 21.716], [8.86, 2.743, 23.296], [0.111, 9.147, 23.727], [8.846, 2.371, 19.134], [7.107, 3.894, 23.723], [5.356, 1.481, 21.716], [7.111, 1.454, 23.667], [8.91, 6.052, 19.497], [2.004, 6.432, 19.336], [5.36, 6.732, 21.718], [2.432, 8.352, 19.273], [5.358, 2.744, 23.297], [8.859, 4.212, 21.908], [8.865, 1.484, 21.714], [0.109, 5.329, 22.201], [1.862, 6.731, 21.718], [7.11, 0.078, 22.201], [4.187, 3.487, 14.842], [3.61, 3.897, 23.729], [1.861, 3.906, 18.286], [7.109, 5.329, 22.201], [3.61, 0.079, 22.207], [0.268, 5.676, 20.174], [4.012, 1.256, 16.932], [4.836, 4.641, 17.36], [6.707, 2.857, 19.282], [3.493, 0.491, 20.045], [1.863, 9.458, 21.91], [8.861, 7.996, 23.298], [7.304, 0.754, 17.275], [3.61, 6.704, 23.673], [0.11, 1.455, 23.673], [5.357, 4.211, 21.907], [3.608, 5.414, 20.055], [7.11, 9.145, 23.727], [6.18, 1.894, 15.296], [9.457, 0.441, 15.34], [1.45, 9.314, 16.802], [9.098, 4.348, 18.354], [7.118, 5.322, 20.095], [9.39, 0.337, 18.891], [9.223, 9.53, 13.094], [9.287, 9.134, 17.026], [8.185, 5.737, 14.481], [5.099, 6.954, 16.783], [7.325, 7.319, 13.832], [8.368, 9.19, 15.069], [0.322, 6.439, 17.83], [6.483, 7.996, 12.216], [1.672, 3.08, 15.899], [2.595, 4.096, 13.858], [8.851, 7.191, 10.774], [6.682, 9.987, 14.553], [1.173, 7.352, 16.127], [8.098, 1.904, 15.888], [7.08, 5.951, 16.104], [9.614, 7.456, 15.084], [4.405, 8.068, 12.702], [9.11, 4.262, 15.217], [4.162, 8.971, 16.602], [5.306, 10.109, 18.457]]}, "structure_after_r2SCAN": {"cell_angstrom": [10.5, 10.5, 29.0], "elements": "O O O O O O O O O Si O O Si Si O Si Si Si O O O O O O O Si O O O O O Si O O O O O O O O O O Si Si Si O Si O O O Si O O O Si Si O O Si Si Si O Si O Si Si O O Si O Si Si O Hf O O Hf Hf Hf O O Hf Hf O O O O Hf O O O O Hf Hf Hf Hf Hf O O O O Hf Hf O O O Hf O Hf O O O Hf Hf O O Hf O O Hf O Hf O O O Hf Hf O O O O O O Hf O O O O O O O O O O O O O O U U O U O Li O Li Li O U Li O O O O O O", "tags": "0110111011010100010100100010011100100001110011011111110100010000010011112111221212211112112211111122211222221222112122222212122111112212221211111111111111111111111111", "positions_angstrom": [[2.528, 2.356, 7.809], [1.356, 9.924, 9.409], [9.434, 0.151, 10.648], [9.384, 2.866, 5.536], [2.579, 2.409, 12.347], [0.654, 4.07, 11.734], [4.484, 2.981, 19.095], [5.701, 1.542, 8.194], [4.192, 1.896, 10.38], [1.608, 8.322, 9.733], [9.777, 0.232, 5.806], [9.3, 5.867, 12.403], [1.121, 2.605, 8.583], [9.439, 0.459, 12.251], [4.651, 5.591, 5.266], [5.046, 5.304, 8.421], [5.757, 1.38, 6.581], [10.233, 9.731, 9.64], [10.267, 6.33, 7.622], [8.086, 1.274, 12.613], [6.161, 8.542, 7.924], [0.676, 4.146, 8.426], [2.581, 8.078, 10.959], [8.3, 8.687, 6.254], [2.06, 7.514, 8.407], [2.782, 2.344, 6.19], [3.406, 10.391, 11.903], [6.246, 7.569, 5.481], [6.214, 5.723, 7.389], [4.949, 6.713, 14.744], [10.494, 8.144, 10.147], [9.704, 4.702, 11.399], [2.756, 3.814, 5.502], [6.211, 10.37, 6.107], [6.7, 2.151, 10.59], [10.495, 1.789, 7.742], [9.468, 9.701, 8.26], [2.093, 6.323, 6.097], [4.251, 1.66, 5.968], [4.906, 9.093, 10.167], [1.171, 2.122, 10.102], [7.145, 7.776, 10.413], [6.706, 8.83, 6.427], [8.045, 3.649, 6.123], [3.886, 8.935, 11.399], [6.707, 3.507, 13.064], [3.29, 5.213, 6.085], [4.975, 1.648, 12.989], [0.19, 1.473, 12.471], [4.951, 6.619, 9.354], [3.819, 1.452, 11.89], [5.444, 3.982, 9.258], [0.55, 2.71, 19.884], [8.709, 3.46, 11.402], [1.117, 7.121, 7.136], [7.475, 2.594, 11.918], [1.428, 1.684, 5.542], [7.371, 4.934, 5.294], [9.78, 4.975, 8.388], [1.115, 2.513, 11.667], [6.162, 5.963, 5.783], [6.855, 2.518, 6.146], [9.676, 9.382, 6.69], [8.59, 4.231, 7.562], [10.389, 1.69, 6.11], [5.901, 7.979, 9.445], [3.717, 4.89, 7.615], [0.492, 8.458, 6.444], [5.63, 2.702, 14.067], [9.454, 5.374, 9.92], [5.489, 2.395, 9.553], [3.766, 6.942, 13.561], [4.079, 9.239, 23.557], [3.784, 3.208, 16.699], [10.139, 2.351, 17.132], [3.223, 6.702, 17.15], [2.33, 2.839, 23.126], [2.33, 8.088, 23.124], [10.867, 0.412, 17.002], [7.582, 6.798, 23.493], [7.163, 8.614, 16.579], [4.079, 5.424, 22.026], [5.83, 8.087, 23.125], [2.053, 1.012, 18.176], [3.326, 5.604, 12.93], [1.35, 5.603, 15.428], [5.849, 6.901, 18.429], [0.583, 0.174, 22.026], [8.71, 7.927, 18.943], [2.588, 7.804, 14.35], [0.578, 3.989, 23.55], [5.829, 9.554, 21.737], [2.449, 2.386, 19.573], [5.843, 1.378, 19.454], [5.8, 4.691, 19.13], [0.621, 4.17, 16.843], [5.987, 0.108, 16.127], [7.573, 0.377, 19.937], [0.581, 6.8, 23.493], [4.081, 1.549, 23.499], [2.33, 4.303, 21.735], [8.082, 9.65, 18.345], [3.524, 9.954, 18.053], [9.332, 9.558, 21.733], [2.332, 1.576, 21.545], [9.333, 6.829, 21.539], [9.33, 2.837, 23.119], [0.581, 9.241, 23.551], [9.293, 2.436, 19.093], [7.577, 3.987, 23.546], [5.827, 1.575, 21.539], [7.581, 1.548, 23.49], [9.355, 6.164, 19.352], [2.457, 6.498, 19.202], [5.83, 6.826, 21.541], [2.877, 8.428, 19.103], [5.828, 2.838, 23.12], [9.329, 4.306, 21.732], [9.336, 1.578, 21.537], [0.579, 5.423, 22.024], [2.332, 6.825, 21.541], [7.58, 0.171, 22.024], [4.482, 3.562, 14.781], [4.08, 3.99, 23.552], [2.256, 4.018, 18.153], [7.579, 5.423, 22.024], [4.08, 0.172, 22.03], [0.725, 5.766, 20.005], [4.384, 1.29, 16.815], [5.178, 4.725, 17.218], [7.127, 2.926, 19.034], [3.949, 0.551, 19.856], [2.333, 9.552, 21.733], [9.331, 8.09, 23.121], [7.865, 0.508, 16.76], [4.08, 6.798, 23.496], [0.58, 1.548, 23.496], [5.828, 4.304, 21.73], [4.054, 5.489, 19.892], [7.58, 9.239, 23.55], [6.486, 1.932, 15.169], [9.93, 0.479, 15.162], [1.878, 9.428, 16.673], [9.551, 4.407, 18.286], [7.568, 5.405, 19.913], [9.778, 0.409, 18.709], [9.444, 9.549, 13.012], [9.792, 9.145, 16.854], [8.458, 5.785, 14.437], [5.435, 6.992, 16.628], [7.535, 7.3, 13.809], [8.712, 9.299, 15.044], [0.64, 6.558, 17.703], [6.596, 8.043, 12.261], [2.014, 3.096, 15.802], [2.797, 4.119, 13.881], [8.863, 7.198, 10.727], [6.963, 9.915, 14.381], [1.452, 7.438, 16.032], [8.511, 1.999, 15.707], [7.365, 5.882, 16.075], [9.891, 7.401, 14.979], [4.57, 8.058, 12.591], [9.481, 4.349, 15.17], [4.563, 9.025, 16.438], [5.844, 10.231, 18.24]]}, "run_times": ["melt and quench of 2 cells with the learned potential PET-MAD, 64 runs (166 atoms): 2,204 to 5,526 s each on 4 vCPUs (AMD EPYC, Intel Xeon).", "r²SCAN relaxation, 127 runs (166 atoms): 460 to 5,782 s each on 16 vCPUs (AMD EPYC, Intel Xeon).", "HSE06 single point, 4 runs (166 atoms): 668 to 1,312 s each on 16 vCPUs (AMD EPYC, Intel Xeon)."]}